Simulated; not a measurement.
{"formula": "YMgAlSe4", "space_group": "Imma", "property": "point defect", "of": {"defect": "F on Se's site", "site": ["Se", "8h", 0, 0.0065, 0.7524]}, "method": {"name": "HSE06 supercell at one k-point, with the atoms held where r²SCAN+rVV10 left them after a search in PBEsol, and corrected for its size", "program": "VASP 6.6.1, with our DFT code for the band gap and the permittivities, and pydefect 0.10.1 for the correction"}, "notes": ["Charges from +1 to −1 were calculated, in a supercell of 56 atoms whose images lie 11.1 Å apart. There, at one mean-value k-point, away from Γ, VASP relaxed eleven defect structures with PBEsol, and then, with r²SCAN+rVV10, the best at each charge that the defect held. A relaxation stops, often at its first step in the second functional, once it is predicted to gain under 4 meV more in the first or 8 meV in the second, and that gain is counted. One that runs out of steps may have up to 50 meV left. The size correction (after Kumagai and Oba) uses a static permittivity of 11.8 to 13.5 by axis. Of two sites it is on the one that is lowest at a charge of +1, by 0.23 eV in PBEsol. Its other charges were started only there, and on another site its levels may differ.", "Only the nearest neighbours are listed, so longer bonds may be left out.", "A shallow level's depth isn't the hybrid's own, since the model takes its mass and permittivity from the study in r²SCAN."], "caution": "Some of these results are doubtful; see the notes after them.", "values": {"host_band_gap_eV": 1.4, "stable_charges": [1, 0], "transition_levels": [{"charges": "+1/0", "above_valence_band_eV": 1.37, "below_conduction_band_eV": 0.02, "kind": "shallow donor"}]}, "structure": {"cell": {"a": 7.867, "b": 7.874, "c": 11.121}, "sites": [["Y", "4c", 0.25, 0.25, 0.25], ["Mg", "4a", 0, 0, 0], ["Al", "4e", 0, 0.25, 0.619], ["Se", "8h", 0, 0.0065, 0.7524], ["Se", "8i", 0.2408, 0.25, 0.9963]], "relaxed_in": "r²SCAN+rVV10", "starting_structure": "a calculated one from the Alexandria database"}, "ground_state": {"method": "r²SCAN+rVV10", "program": "our DFT code", "energy_above_hull_meV_per_atom": 58, "magnetic_order": "none"}, "notes_on_the_results": {"notes": ["VASP then ran HSE06 on two of the defect's structures and on the perfect cell, with the atoms held. Those are the states that were stable in r²SCAN or might become so, and the hybrid hasn't tested any other charge. The valence-band top is the perfect cell's highest level, moved by r²SCAN's step from its k-point to the true top, and the gap of 1.4 eV is HSE06's by our DFT code.", "As the Fermi level rises through the gap, the defect's charge goes from +1 to 0. (+1/0) is shallow: no deeper state of its electron was found, and a hydrogen-like model with a calculated band mass of 0.26 free-electron masses binds it by roughly 0.023 eV. No negative state was found to be stable in the gap.", "Counting from the valence-band top, the study from r²SCAN+rVV10's energies, in the same gap, has (+1/0) shallow, about 0.023 eV from the conduction-band bottom by a hydrogen-like model.", "At a charge of +1, it has 1 Mg at 2.15 Å and 2 Y at 2.29 Å, where Se had 1 Al at 2.42 Å, 1 Mg at 2.75 Å and 2 Y at 2.82 Å (of which 1 Al is now 4.63 Å away), and lies 1.1 Å off the site, and one Al atom has moved 1.1 Å away from the defect's site.", "In HSE06 some of the charge is in a band at a charge of 0, so that state is left out.", "At a charge of −1 the extra electrons spread widely from each of the search's usual starting structures that settled in PBEsol, whose conduction band lies too low. So four distorted starting structures were relaxed again at a k-point where that band lies 0.71 eV higher. The lowest structure that kept those electrons localised gave no such state back at the usual k-point, with its atoms held. A DX centre isn't ruled out.", "These further numbers aren't settled. A state at a charge of 0 isn't counted, since some of the charge is in a band. If it is counted, then by HSE06's own states, at +1 and 0, (+1/0) lies 0.62 eV inside the conduction band. The energy of so spread an electron depends on the cell. At its one k-point, the perfect crystal's lowest empty level lies 0.67 eV above the conduction-band bottom, and the electron gains up to 0.09 eV by exchange with itself.", "The remaining notes are on the crystal's structure and ground state.", "At its size, the gap in r²SCAN+rVV10 is typically 20 to 40% too narrow, by our tests, and can be under half the real one."], "on_the_method": {"known_error": "Twenty donors' levels were 0.13 eV from measured ones on average, but the eight deeper than 0.1 eV were 0.3 off and the worst 1.2."}}, "run_times": {"this_property": ["Our DFT code, r²SCAN single point, 2 runs (14 atoms): 8 s (3×3×3 k-mesh) and 18 s (5×5×5 k-mesh) on 4 vCPUs (AMD EPYC).", "Our DFT code, r²SCAN single point with band energies (14 atoms, 3×3×3 k-mesh, bands at 47 k-points): 10 s on 16 vCPUs (AMD EPYC).", "Our DFT code, r²SCAN single point with band energies, 2 runs (14 atoms): 11 s (3×3×3 k-mesh, bands at 5 k-points) and 13 s (4×4×4 k-mesh, bands at 4 k-points) on 4 vCPUs.", "Our DFT code, HSE06 single point (14 atoms, 48 k-points): 2.2 min on 16 vCPUs (Intel Xeon).", "Our DFT code, r²SCAN DFPT Γ-point phonons, permittivity and Born charges with their ground state (14 atoms, 72 k-points, further k-points of its own for the field's response): 60 s on 16 vCPUs (AMD EPYC).", "pydefect, finite-size charge corrections, 12 runs: 2 to 3 s each on 4 vCPUs, summing to 28 s.", "Its runs, timed or not, include those on the perfect crystal, and the semilocal search for the defect's structures."]}}